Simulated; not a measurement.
{"series": "HF splitting across P–O in amorphous films", "what_changes": "the film", "about": "These values are gathered from the members' own records, and the series may have further members that aren't given here. A pair of members is compared in the methods that have both. The methods disagree on it if two put it in opposite orders, each by more than any stated margin, and it's otherwise too close to tell if one is within that margin. Signs are counted likewise. A percentage is null where the mean size is within the margin. Agreement between methods doesn't show that they're right.", "quantities": [{"quantity": "the lowest top over the free gas, in eV", "methods_and_checks": ["Plane-wave PAW DFT in VASP 6.6.1, at Γ, in periodic amorphous cells with no surface, which a learned potential quenched or annealed and DFT relaxed. The learned potential PET-MAD searched the bonds, and r²SCAN+rVV10 repeated a few. The other methods are single points at its structures. A molecule H–Y splits across a bond M–X, to give M–Y and X–H. It reacts, with no second one to help it, and energies have no zero-point term. A top is a path's highest saddle, and its barrier counts from the lowest minimum found before it, inside the film. A lowest value is among the few bonds that DFT repeated, and a typical one is a mean over about three near the potential's median. Energies over the free gas include the strain of making room in a cell of fixed volume, which a surface would spare, and which can outweigh the bonds' own energies in a dense film or for a large molecule. At a metal, Y usually ends among several cations, of which M is only one and needn't be the nearest, so a film's different bonds can give much the same products. In a silicate X may have no second Si, so that the reaction there cuts no bridge between two Si. These reactions missed our thin check against measurements: the lowest energies of reaction were about 1.1 eV (530%) too low, the measured ones lay between our lowest and typical ones, and one of three orders was wrong. In small molecules all four functionals put such tops about 0.2 eV (15%) under CCSD(T)'s, so their agreement doesn't bound the error. A typical value is also unsure by about 0.2 eV (11 to 27%), from the choice of bonds. In films with a metal, a harder search moved values by up to 0.4 eV (about half their size), and a large molecule's typical ones by far more."], "members": [{"member": "borophosphosilicate glass with three B and two P to 14 Si", "note": "Of the 6 bonds studied, the molecule splits at another bond first at 1. By the potential, the molecule splits at another bond first at 4 of 24 random bonds, so it may have easier ways to react. The path's stretches weren't all joined by saddles' own descents, so it may have a further hump.", "r²SCAN+rVV10": 0.31, "r²SCAN": 0.47, "rev-vdW-DF2": 0.4, "PBE0-D3(BJ)": 0.5}, {"member": "phosphosilicate glass with one P to eight Si", "note": "The path's stretches weren't all joined by saddles' own descents, so it may have a further hump.", "r²SCAN+rVV10": 0.34, "r²SCAN": 0.51, "rev-vdW-DF2": 0.52, "PBE0-D3(BJ)": 0.54}], "agreement": {"margin": 0.1, "all methods": {"on_each_member's_sign": {"agree": 2, "disagree": 0}, "on_each_pair's_order": {"agree": 0, "disagree": 0, "too_close_to_tell": 1}}, "r²SCAN against r²SCAN+rVV10": {"on_each_member's_sign": {"agree": 2, "disagree": 0}, "on_each_pair's_order": {"agree": 0, "disagree": 0, "too_close_to_tell": 1}, "mean_difference": 0.165, "mean_absolute_difference_as_percent_of_the_mean_size": 50.8, "mean_absolute_difference_in_changes_between_members_as_percent_of_their_mean_size": null}, "rev-vdW-DF2 against r²SCAN+rVV10": {"on_each_member's_sign": {"agree": 2, "disagree": 0}, "on_each_pair's_order": {"agree": 0, "disagree": 0, "too_close_to_tell": 1}, "mean_difference": 0.135, "mean_absolute_difference_as_percent_of_the_mean_size": 41.5, "mean_absolute_difference_in_changes_between_members_as_percent_of_their_mean_size": null}, "PBE0-D3(BJ) against r²SCAN+rVV10": {"on_each_member's_sign": {"agree": 2, "disagree": 0}, "on_each_pair's_order": {"agree": 0, "disagree": 0, "too_close_to_tell": 1}, "mean_difference": 0.195, "mean_absolute_difference_as_percent_of_the_mean_size": 60.0, "mean_absolute_difference_in_changes_between_members_as_percent_of_their_mean_size": null}}}, {"quantity": "the barrier at the bond with the lowest top, in eV", "methods_and_checks": ["Plane-wave PAW DFT in VASP 6.6.1, at Γ, in periodic amorphous cells with no surface, which a learned potential quenched or annealed and DFT relaxed. The learned potential PET-MAD searched the bonds, and r²SCAN+rVV10 repeated a few. The other methods are single points at its structures. A molecule H–Y splits across a bond M–X, to give M–Y and X–H. It reacts, with no second one to help it, and energies have no zero-point term. A top is a path's highest saddle, and its barrier counts from the lowest minimum found before it, inside the film. A lowest value is among the few bonds that DFT repeated, and a typical one is a mean over about three near the potential's median. Energies over the free gas include the strain of making room in a cell of fixed volume, which a surface would spare, and which can outweigh the bonds' own energies in a dense film or for a large molecule. At a metal, Y usually ends among several cations, of which M is only one and needn't be the nearest, so a film's different bonds can give much the same products. In a silicate X may have no second Si, so that the reaction there cuts no bridge between two Si. These reactions missed our thin check against measurements: the lowest energies of reaction were about 1.1 eV (530%) too low, the measured ones lay between our lowest and typical ones, and one of three orders was wrong. In small molecules all four functionals put such tops about 0.2 eV (15%) under CCSD(T)'s, so their agreement doesn't bound the error. A typical value is also unsure by about 0.2 eV (11 to 27%), from the choice of bonds. In films with a metal, a harder search moved values by up to 0.4 eV (about half their size), and a large molecule's typical ones by far more."], "members": [{"member": "borophosphosilicate glass with three B and two P to 14 Si", "note": "Of the 6 bonds studied, the molecule splits at another bond first at 1. By the potential, the molecule splits at another bond first at 4 of 24 random bonds, so it may have easier ways to react. The path's stretches weren't all joined by saddles' own descents, so it may have a further hump.", "r²SCAN+rVV10": 1.01, "r²SCAN": 1.02, "rev-vdW-DF2": 0.99, "PBE0-D3(BJ)": 1.1}, {"member": "phosphosilicate glass with one P to eight Si", "note": "The path's stretches weren't all joined by saddles' own descents, so it may have a further hump.", "r²SCAN+rVV10": 1.02, "r²SCAN": 1.02, "rev-vdW-DF2": 1.01, "PBE0-D3(BJ)": 1.01}], "agreement": {"margin": 0.1, "all methods": {"on_each_member's_sign": {"agree": 2, "disagree": 0}, "on_each_pair's_order": {"agree": 0, "disagree": 0, "too_close_to_tell": 1}}, "r²SCAN against r²SCAN+rVV10": {"on_each_member's_sign": {"agree": 2, "disagree": 0}, "on_each_pair's_order": {"agree": 0, "disagree": 0, "too_close_to_tell": 1}, "mean_difference": 0.005, "mean_absolute_difference_as_percent_of_the_mean_size": 0.5, "mean_absolute_difference_in_changes_between_members_as_percent_of_their_mean_size": null}, "rev-vdW-DF2 against r²SCAN+rVV10": {"on_each_member's_sign": {"agree": 2, "disagree": 0}, "on_each_pair's_order": {"agree": 0, "disagree": 0, "too_close_to_tell": 1}, "mean_difference": -0.015, "mean_absolute_difference_as_percent_of_the_mean_size": 1.5, "mean_absolute_difference_in_changes_between_members_as_percent_of_their_mean_size": null}, "PBE0-D3(BJ) against r²SCAN+rVV10": {"on_each_member's_sign": {"agree": 2, "disagree": 0}, "on_each_pair's_order": {"agree": 0, "disagree": 0, "too_close_to_tell": 1}, "mean_difference": 0.04, "mean_absolute_difference_as_percent_of_the_mean_size": 4.9, "mean_absolute_difference_in_changes_between_members_as_percent_of_their_mean_size": null}}}, {"quantity": "the lowest energy of reaction, in eV", "methods_and_checks": ["Plane-wave PAW DFT in VASP 6.6.1, at Γ, in periodic amorphous cells with no surface, which a learned potential quenched or annealed and DFT relaxed. The learned potential PET-MAD searched the bonds, and r²SCAN+rVV10 repeated a few. The other methods are single points at its structures. A molecule H–Y splits across a bond M–X, to give M–Y and X–H. It reacts, with no second one to help it, and energies have no zero-point term. A top is a path's highest saddle, and its barrier counts from the lowest minimum found before it, inside the film. A lowest value is among the few bonds that DFT repeated, and a typical one is a mean over about three near the potential's median. Energies over the free gas include the strain of making room in a cell of fixed volume, which a surface would spare, and which can outweigh the bonds' own energies in a dense film or for a large molecule. At a metal, Y usually ends among several cations, of which M is only one and needn't be the nearest, so a film's different bonds can give much the same products. In a silicate X may have no second Si, so that the reaction there cuts no bridge between two Si. These reactions missed our thin check against measurements: the lowest energies of reaction were about 1.1 eV (530%) too low, the measured ones lay between our lowest and typical ones, and one of three orders was wrong. In small molecules all four functionals put such tops about 0.2 eV (15%) under CCSD(T)'s, so their agreement doesn't bound the error. A typical value is also unsure by about 0.2 eV (11 to 27%), from the choice of bonds. In films with a metal, a harder search moved values by up to 0.4 eV (about half their size), and a large molecule's typical ones by far more."], "members": [{"member": "borophosphosilicate glass with three B and two P to 14 Si", "r²SCAN+rVV10": -0.87, "r²SCAN": -0.69, "rev-vdW-DF2": -0.63, "PBE0-D3(BJ)": -0.68}, {"member": "phosphosilicate glass with one P to eight Si", "r²SCAN+rVV10": -1.01, "r²SCAN": -0.88, "rev-vdW-DF2": -0.76, "PBE0-D3(BJ)": -0.92}], "agreement": {"margin": 0.1, "all methods": {"on_each_member's_sign": {"agree": 2, "disagree": 0}, "on_each_pair's_order": {"agree": 1, "disagree": 0}}, "r²SCAN against r²SCAN+rVV10": {"on_each_member's_sign": {"agree": 2, "disagree": 0}, "on_each_pair's_order": {"agree": 1, "disagree": 0}, "mean_difference": 0.155, "mean_absolute_difference_as_percent_of_the_mean_size": 16.5, "mean_absolute_difference_in_changes_between_members_as_percent_of_their_mean_size": 35.7}, "rev-vdW-DF2 against r²SCAN+rVV10": {"on_each_member's_sign": {"agree": 2, "disagree": 0}, "on_each_pair's_order": {"agree": 1, "disagree": 0}, "mean_difference": 0.245, "mean_absolute_difference_as_percent_of_the_mean_size": 26.1, "mean_absolute_difference_in_changes_between_members_as_percent_of_their_mean_size": 7.1}, "PBE0-D3(BJ) against r²SCAN+rVV10": {"on_each_member's_sign": {"agree": 2, "disagree": 0}, "on_each_pair's_order": {"agree": 1, "disagree": 0}, "mean_difference": 0.14, "mean_absolute_difference_as_percent_of_the_mean_size": 14.9, "mean_absolute_difference_in_changes_between_members_as_percent_of_their_mean_size": 71.4}}}, {"quantity": "a typical top over the free gas, in eV", "methods_and_checks": ["Plane-wave PAW DFT in VASP 6.6.1, at Γ, in periodic amorphous cells with no surface, which a learned potential quenched or annealed and DFT relaxed. The learned potential PET-MAD searched the bonds, and r²SCAN+rVV10 repeated a few. The other methods are single points at its structures. A molecule H–Y splits across a bond M–X, to give M–Y and X–H. It reacts, with no second one to help it, and energies have no zero-point term. A top is a path's highest saddle, and its barrier counts from the lowest minimum found before it, inside the film. A lowest value is among the few bonds that DFT repeated, and a typical one is a mean over about three near the potential's median. Energies over the free gas include the strain of making room in a cell of fixed volume, which a surface would spare, and which can outweigh the bonds' own energies in a dense film or for a large molecule. At a metal, Y usually ends among several cations, of which M is only one and needn't be the nearest, so a film's different bonds can give much the same products. In a silicate X may have no second Si, so that the reaction there cuts no bridge between two Si. These reactions missed our thin check against measurements: the lowest energies of reaction were about 1.1 eV (530%) too low, the measured ones lay between our lowest and typical ones, and one of three orders was wrong. In small molecules all four functionals put such tops about 0.2 eV (15%) under CCSD(T)'s, so their agreement doesn't bound the error. A typical value is also unsure by about 0.2 eV (11 to 27%), from the choice of bonds. In films with a metal, a harder search moved values by up to 0.4 eV (about half their size), and a large molecule's typical ones by far more."], "members": [{"member": "borophosphosilicate glass with three B and two P to 14 Si", "note": "It's over 3 bonds. A doubt at one of them: The path's stretches weren't all joined by saddles' own descents, so it may have a further hump. A doubt at one of them: The path's stretches weren't all joined by saddles' own descents, so it may have a further hump. A doubt at one of them: The path's stretches weren't all joined by saddles' own descents, so it may have a further hump.", "r²SCAN+rVV10": 0.81, "r²SCAN": 0.97, "rev-vdW-DF2": 0.86, "PBE0-D3(BJ)": 1.01}, {"member": "phosphosilicate glass with one P to eight Si", "note": "It's over 3 bonds. A doubt at one of them: The path's stretches weren't all joined by saddles' own descents, so it may have a further hump. A doubt at one of them: The path's stretches weren't all joined by saddles' own descents, so it may have a further hump. A doubt at one of them: The path's stretches weren't all joined by saddles' own descents, so it may have a further hump.", "r²SCAN+rVV10": 0.81, "r²SCAN": 0.98, "rev-vdW-DF2": 0.87, "PBE0-D3(BJ)": 1.02}], "agreement": {"margin": 0.1, "all methods": {"on_each_member's_sign": {"agree": 2, "disagree": 0}, "on_each_pair's_order": {"agree": 0, "disagree": 0, "too_close_to_tell": 1}}, "r²SCAN against r²SCAN+rVV10": {"on_each_member's_sign": {"agree": 2, "disagree": 0}, "on_each_pair's_order": {"agree": 0, "disagree": 0, "too_close_to_tell": 1}, "mean_difference": 0.165, "mean_absolute_difference_as_percent_of_the_mean_size": 20.4, "mean_absolute_difference_in_changes_between_members_as_percent_of_their_mean_size": null}, "rev-vdW-DF2 against r²SCAN+rVV10": {"on_each_member's_sign": {"agree": 2, "disagree": 0}, "on_each_pair's_order": {"agree": 0, "disagree": 0, "too_close_to_tell": 1}, "mean_difference": 0.055, "mean_absolute_difference_as_percent_of_the_mean_size": 6.8, "mean_absolute_difference_in_changes_between_members_as_percent_of_their_mean_size": null}, "PBE0-D3(BJ) against r²SCAN+rVV10": {"on_each_member's_sign": {"agree": 2, "disagree": 0}, "on_each_pair's_order": {"agree": 0, "disagree": 0, "too_close_to_tell": 1}, "mean_difference": 0.205, "mean_absolute_difference_as_percent_of_the_mean_size": 25.3, "mean_absolute_difference_in_changes_between_members_as_percent_of_their_mean_size": null}}}, {"quantity": "a typical barrier, in eV", "methods_and_checks": ["Plane-wave PAW DFT in VASP 6.6.1, at Γ, in periodic amorphous cells with no surface, which a learned potential quenched or annealed and DFT relaxed. The learned potential PET-MAD searched the bonds, and r²SCAN+rVV10 repeated a few. The other methods are single points at its structures. A molecule H–Y splits across a bond M–X, to give M–Y and X–H. It reacts, with no second one to help it, and energies have no zero-point term. A top is a path's highest saddle, and its barrier counts from the lowest minimum found before it, inside the film. A lowest value is among the few bonds that DFT repeated, and a typical one is a mean over about three near the potential's median. Energies over the free gas include the strain of making room in a cell of fixed volume, which a surface would spare, and which can outweigh the bonds' own energies in a dense film or for a large molecule. At a metal, Y usually ends among several cations, of which M is only one and needn't be the nearest, so a film's different bonds can give much the same products. In a silicate X may have no second Si, so that the reaction there cuts no bridge between two Si. These reactions missed our thin check against measurements: the lowest energies of reaction were about 1.1 eV (530%) too low, the measured ones lay between our lowest and typical ones, and one of three orders was wrong. In small molecules all four functionals put such tops about 0.2 eV (15%) under CCSD(T)'s, so their agreement doesn't bound the error. A typical value is also unsure by about 0.2 eV (11 to 27%), from the choice of bonds. In films with a metal, a harder search moved values by up to 0.4 eV (about half their size), and a large molecule's typical ones by far more."], "members": [{"member": "borophosphosilicate glass with three B and two P to 14 Si", "note": "It's over 3 bonds. A doubt at one of them: The path's stretches weren't all joined by saddles' own descents, so it may have a further hump. A doubt at one of them: The path's stretches weren't all joined by saddles' own descents, so it may have a further hump. A doubt at one of them: The path's stretches weren't all joined by saddles' own descents, so it may have a further hump.", "r²SCAN+rVV10": 1.48, "r²SCAN": 1.48, "rev-vdW-DF2": 1.39, "PBE0-D3(BJ)": 1.53}, {"member": "phosphosilicate glass with one P to eight Si", "note": "It's over 3 bonds. A doubt at one of them: The path's stretches weren't all joined by saddles' own descents, so it may have a further hump. A doubt at one of them: The path's stretches weren't all joined by saddles' own descents, so it may have a further hump. A doubt at one of them: The path's stretches weren't all joined by saddles' own descents, so it may have a further hump.", "r²SCAN+rVV10": 1.51, "r²SCAN": 1.53, "rev-vdW-DF2": 1.43, "PBE0-D3(BJ)": 1.58}], "agreement": {"margin": 0.1, "all methods": {"on_each_member's_sign": {"agree": 2, "disagree": 0}, "on_each_pair's_order": {"agree": 0, "disagree": 0, "too_close_to_tell": 1}}, "r²SCAN against r²SCAN+rVV10": {"on_each_member's_sign": {"agree": 2, "disagree": 0}, "on_each_pair's_order": {"agree": 0, "disagree": 0, "too_close_to_tell": 1}, "mean_difference": 0.01, "mean_absolute_difference_as_percent_of_the_mean_size": 0.7, "mean_absolute_difference_in_changes_between_members_as_percent_of_their_mean_size": null}, "rev-vdW-DF2 against r²SCAN+rVV10": {"on_each_member's_sign": {"agree": 2, "disagree": 0}, "on_each_pair's_order": {"agree": 0, "disagree": 0, "too_close_to_tell": 1}, "mean_difference": -0.085, "mean_absolute_difference_as_percent_of_the_mean_size": 5.7, "mean_absolute_difference_in_changes_between_members_as_percent_of_their_mean_size": null}, "PBE0-D3(BJ) against r²SCAN+rVV10": {"on_each_member's_sign": {"agree": 2, "disagree": 0}, "on_each_pair's_order": {"agree": 0, "disagree": 0, "too_close_to_tell": 1}, "mean_difference": 0.06, "mean_absolute_difference_as_percent_of_the_mean_size": 4.0, "mean_absolute_difference_in_changes_between_members_as_percent_of_their_mean_size": null}}}, {"quantity": "a typical energy of reaction, in eV", "methods_and_checks": ["Plane-wave PAW DFT in VASP 6.6.1, at Γ, in periodic amorphous cells with no surface, which a learned potential quenched or annealed and DFT relaxed. The learned potential PET-MAD searched the bonds, and r²SCAN+rVV10 repeated a few. The other methods are single points at its structures. A molecule H–Y splits across a bond M–X, to give M–Y and X–H. It reacts, with no second one to help it, and energies have no zero-point term. A top is a path's highest saddle, and its barrier counts from the lowest minimum found before it, inside the film. A lowest value is among the few bonds that DFT repeated, and a typical one is a mean over about three near the potential's median. Energies over the free gas include the strain of making room in a cell of fixed volume, which a surface would spare, and which can outweigh the bonds' own energies in a dense film or for a large molecule. At a metal, Y usually ends among several cations, of which M is only one and needn't be the nearest, so a film's different bonds can give much the same products. In a silicate X may have no second Si, so that the reaction there cuts no bridge between two Si. These reactions missed our thin check against measurements: the lowest energies of reaction were about 1.1 eV (530%) too low, the measured ones lay between our lowest and typical ones, and one of three orders was wrong. In small molecules all four functionals put such tops about 0.2 eV (15%) under CCSD(T)'s, so their agreement doesn't bound the error. A typical value is also unsure by about 0.2 eV (11 to 27%), from the choice of bonds. In films with a metal, a harder search moved values by up to 0.4 eV (about half their size), and a large molecule's typical ones by far more."], "members": [{"member": "borophosphosilicate glass with three B and two P to 14 Si", "note": "It's over 3 bonds.", "r²SCAN+rVV10": -0.25, "r²SCAN": -0.11, "rev-vdW-DF2": -0.08, "PBE0-D3(BJ)": -0.11}, {"member": "phosphosilicate glass with one P to eight Si", "note": "It's over 3 bonds.", "r²SCAN+rVV10": -0.23, "r²SCAN": -0.07, "rev-vdW-DF2": -0.07, "PBE0-D3(BJ)": -0.06}], "agreement": {"margin": 0.1, "all methods": {"on_each_member's_sign": {"agree": 0, "disagree": 0, "too_close_to_tell": 2}, "on_each_pair's_order": {"agree": 0, "disagree": 0, "too_close_to_tell": 1}}, "r²SCAN against r²SCAN+rVV10": {"on_each_member's_sign": {"agree": 1, "disagree": 0, "too_close_to_tell": 1}, "on_each_pair's_order": {"agree": 0, "disagree": 0, "too_close_to_tell": 1}, "mean_difference": 0.15, "mean_absolute_difference_as_percent_of_the_mean_size": 62.5, "mean_absolute_difference_in_changes_between_members_as_percent_of_their_mean_size": null}, "rev-vdW-DF2 against r²SCAN+rVV10": {"on_each_member's_sign": {"agree": 0, "disagree": 0, "too_close_to_tell": 2}, "on_each_pair's_order": {"agree": 0, "disagree": 0, "too_close_to_tell": 1}, "mean_difference": 0.165, "mean_absolute_difference_as_percent_of_the_mean_size": 68.7, "mean_absolute_difference_in_changes_between_members_as_percent_of_their_mean_size": null}, "PBE0-D3(BJ) against r²SCAN+rVV10": {"on_each_member's_sign": {"agree": 1, "disagree": 0, "too_close_to_tell": 1}, "on_each_pair's_order": {"agree": 0, "disagree": 0, "too_close_to_tell": 1}, "mean_difference": 0.155, "mean_absolute_difference_as_percent_of_the_mean_size": 64.6, "mean_absolute_difference_in_changes_between_members_as_percent_of_their_mean_size": null}}}]}